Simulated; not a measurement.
{"formula": "GaAsO3", "space_group": "R3m", "property": "spin–orbit splittings at the band edges", "method": {"name": "r²SCAN with spin–orbit coupling", "program": "dft", "known_error": "In our tests on 11 semiconductors with no atom heavier than tellurium, r²SCAN's split-off energies were typically 5% under the measured ones (in Carrier and Wei, arXiv:cond-mat/0403409), while its gaps are usually too narrow, and its spin splittings have had only one test against measurement (Sakano et al., arXiv:1205.3005)."}, "notes": ["The bands, and so the gap, were made self-consistent with spin–orbit coupling, with no atom moved.", "Coordinates of k are in the reciprocal axes of the conventional cell.", "The remaining notes are on the crystal's structure and ground state.", "The gap in r²SCAN is typically 20 to 30% too narrow, by our tests."], "structure": {"cell": {"a": 5.452, "c": 7.257}, "sites": [["Ga", "3a", 0, 0, 0], ["As", "3a", 0, 0, 0.3761], ["O", "9b", 0.1811, 0.8189, 0.8904]], "relaxed_in": "r²SCAN", "starting_structure": "a calculated one from the Open Quantum Materials Database"}, "values": {"r²SCAN_gap_without_the_coupling_eV": 3.41, "r²SCAN_gap_with_the_coupling_eV": 3.41, "valence_top_at": "zone-boundary point k = (0, 0, 1.5)", "conduction_bottom_at": "Γ", "valence_spin_splitting_meV": 0, "valence_spin_splitting_coefficient_α_eV_Å": "under 0.05", "conduction_spin_splitting_meV": 0, "conduction_spin_splitting_coefficient_α_eV_Å": "under 0.05"}, "ground_state": {"method": "r²SCAN", "program": "dft", "energy_above_hull_meV_per_atom": 86, "magnetic_order": "none"}, "notes_on_the_results": {"notes": ["Without the coupling, neither edge is a threefold level that lies clear of the other bands, so no split-off energy is given.", "Spins at the valence edge: the band's two branches lie within 1 meV of each other. Near the zone-boundary point k = (0, 0, 1.5) they have no splitting that is linear in k, or one with a coefficient under 0.05 eV Å.", "Spins at the conduction edge: the band's two branches lie within 1 meV of each other. Near Γ they have no splitting that is linear in k, or one with a coefficient under 0.05 eV Å. The fit gives about 0.006, which is too small to be resolved here."]}, "run_times": {"this_property": ["r²SCAN+SOC single point with band energies (5 atoms, 175 k-points, with a search for the band edges over many further k-points): 17 s on 4 vCPUs (AMD EPYC)."]}}